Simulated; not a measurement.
{"formula": "GdSi", "space_group": "Pnma", "property": "relaxed structure and ground state", "method": {"name": "r²SCAN", "program": "dft", "in_general": "The crystal is relaxed with density functional theory in a plane-wave PAW code, using r²SCAN, a meta-GGA functional, with spin. DFT starts from a learned potential's guess (PET-MAD or PET-OMat) where that lies near the starting structure, and from the starting structure too where the guess goes far. A few collinear magnetic orders are tried wherever a moment survives, and the relaxation keeps the starting symmetry unless such an order lowers it. All this is at 0 K, for perfectly ordered crystals, without zero-point energy, spin–orbit coupling, a Hubbard U or long-range dispersion forces."}, "caution": "Some of these results are doubtful; see the notes after them.", "values": {"volume_Å3_per_atom": 22.3, "density_g_per_cm3": 6.9, "formation_energy_eV_per_atom": -0.838, "cohesive_energy_eV_per_atom": 5.18, "band_gap_eV": 0.0, "magnetic_order": "antiferromagnetic", "net_spin_moment_μB_per_formula_unit": 0.0, "largest_atomic_spin_moment_μB": 7.2}, "structure": {"cell": {"a": 7.962, "b": 3.872, "c": 5.786}, "sites": [["Gd", "4c", 0.1776, 0.25, 0.113], ["Si", "4c", 0.0362, 0.25, 0.6216]], "relaxed_in": "r²SCAN", "starting_structure": "a measured one from the Crystallography Open Database", "before_relaxation": {"space_group": "Pnma", "cell": {"a": 7.973, "b": 3.858, "c": 5.753}, "sites": [["Gd", "4c", 0.1791, 0.25, 0.1143], ["Si", "4c", 0.0371, 0.25, 0.6269]]}}, "measured": ["Measured at an unlisted temperature: a = 7.973 Å, b = 3.858 Å and c = 5.753 Å (Nagaki and Simon, Acta Crystallographica C, 1990; COD 9007791). The relaxed volume is 0.8% larger. In the measured cell, the relaxed fractional coordinates put every atom within 0.04 Å of its measured place."], "notes_on_the_results": {"notes": ["Relaxed GdSi: space group Pnma, 8 atoms in the primitive cell, 22.30 Å³ per atom, 6.90 g/cm³", "Neighbours: Gd has 7 Si at 2.99 to 3.16 Å and 6 Gd at 3.67 Å. Si has 2 Si at 2.46 Å (104° apart) and 7 Gd at 2.99 to 3.16 Å.", "Formation energy: −0.838 eV per atom, from ferromagnetic hcp Gd (space group P6_3/mmc) and Si (space group Fd-3m).", "Cohesive energy: 5.18 eV per atom, from free atoms. The elements' own are Gd 4.02, Si 4.67. The calculated values leave out spin–orbit coupling.", "Magnetism: undecided, since the lowest states are too close to rank with confidence. One has a net moment of 7.6 μB per formula unit, and the results here are for another, which is antiferromagnetic, with no net moment. Spins are opposed in 1/3 of the Gd–Gd pairs at 3.67 Å and in none at 3.87 Å. The moments within atomic spheres, whose radii are about 0.4 of each atom's shortest bond and so grow with it, are Gd ±7.20; Si ±0.04 and 0.00 μB.", "This is the lowest state found from 13 collinear starts. On the structure relaxed from parallel spins, rougher runs with fewer k-points give the states these energies in meV per Gd, by the share of Gd–Gd pairs that are opposed: parallel, 0; this order (half at 3.65 Å, none at 3.70 Å and half at 4.27 Å), +2.5; half at 3.65 Å, half at 3.70 Å and all at 4.27 Å, +5.4; half at 3.65 Å, half at 3.70 Å and none at 4.27 Å, +8.2; all at 3.65 Å, none at 3.70 Å and all at 4.27 Å, +36. With each relaxed and with the full k-points, this state lies 2.1 meV per Gd below parallel spins. The list leaves out further states, from +14.7 up.", "This order strains the crystal by up to 0.6% and shifts atoms by up to 0.02 Å, which is averaged out in the structure above.", "Band gap (r²SCAN): none, so it is a metal. The density of states at the Fermi level, averaged over about 0.1 eV, is 0.46 per eV per atom."], "on_the_method": {"caveats": ["The calculated values leave out spin–orbit coupling."]}}, "run_times": {"this_calculation": ["r²SCAN single point, 9 runs (8 atoms, spin-polarised): from 9 s (180 k-points, light settings) to 34 s (200 k-points, light settings) on 4 vCPUs, summing to 2.2 min.", "r²SCAN single point, 14 runs (spin-polarised): from 7 s (16 atoms, 90 k-points, light settings) to 24 s (16 atoms, 5×5×5 k-mesh, light settings) on 16 vCPUs, summing to 3.2 min.", "r²SCAN relaxation, 4 runs (spin-polarised): from 11 s (8 atoms, 210 k-points, 5 steps) to 27 s (16 atoms, 120 k-points, 6 steps) on 16 vCPUs (AMD EPYC), summing to 77 s.", "r²SCAN single point with band energies (16 atoms, 320 k-points, bands at 187 k-points, spin-polarised): 42 s on 16 vCPUs (AMD EPYC).", "Together these used 92 vCPU-minutes."]}}